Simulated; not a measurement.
{"formula": "Dy2ReB6", "space_group": "Pbam", "property": "optical response and colour of a metal", "method": {"name": "r²SCAN", "program": "our DFT code", "known_error": "In our tests on 21 metals, its reflectance near 633 nm missed the measured one by 4 percentage points in the median, but by 19 to 28 in copper, TiN and AuAl₂, and in an earlier test by 38 in VN."}, "notes": ["The spectrum is that of independent particles, without local fields or spin–orbit coupling. The free electrons' damping isn't calculated, but taken as 0.1 eV. The transitions between bands are smeared by 0.1 eV, and their lifetimes, which would smooth peaks and dips, are left out.", "A reflectance is a flat surface's at normal incidence, and the colour is that of its mirror reflection in daylight. They and ε are means over polarisations. The film is free-standing and has that mean ε, and the sunlight is AM1.5G. The sphere is far smaller than the wavelength, and a value for a range is a mean over photon energy.", "The 4f electrons of Dy are held in the core, so every transition from or to them is missing.", "The lowest plasmon is taken as the first energy at which ε₁ rises through zero with an ε₂ under 2, or under 5 if that zero is sharp. The strongest peak of energy loss can lie far higher. Over 8 eV ε₁ often grazes zero, so the plasmon can be many eV wide, and another zero could have counted. Its energy hasn't been tested against measurement.", "The remaining notes are on the crystal's structure and ground state.", "Dy is calculated as trivalent, with its 4f electrons held in the core, so their moment and levels are left out. Its PAW file is pslibrary's, regenerated with an added f projector that was set by agreement with VASP.", "The ground state's values with spin–orbit coupling are our DFT code's without it, plus the changes that VASP finds in r²SCAN, since our DFT code can't add it with our PAW files that hold 4f electrons in the core."], "values": {"unscreened_plasma_energy_of_free_electrons_eV": 2.34, "least_unscreened_plasma_energy_over_polarisations_eV": 1.31, "polarisation_of_plasmon_and_onset": "along c", "lowest_plasmon_eV": 19.27, "interband_onset_eV": null, "reflectance_percent": {"450 nm": 41, "550 nm": 42, "633 nm": 40, "650 nm": 40}, "permittivity_at_633_nm": {"ε1": 10, "ε2": 12}, "interband_ε2": {"0.5 eV": 21, "0.75 eV": 24, "1 eV": 20, "1.25 eV": 16, "1.5 eV": 12, "2 eV": 12, "3 eV": 14, "5 eV": 10}, "colour_CIELAB": {"L*": 70, "a*": -1, "b*": 0, "C*": 1}, "sunlight_absorbed_by_an_opaque_piece_percent": 56, "daylight_through_a_10_nm_film_percent": 31, "width_of_hyperbolic_range_eV": 0.0, "absorption_of_a_small_sphere_in_water_um2_per_um3": {"400 to 700 nm": 10, "700 to 1350 nm": 5.8}, "mean_interband_ε2_from_800_to_2500_nm": 18}, "structure": {"cell": {"a": 9.16, "b": 11.536, "c": 3.678}, "sites": [["Dy", "4g", 0.0575, 0.1305, 0], ["Dy", "4g", 0.1763, 0.414, 0], ["Re", "4g", 0.1381, 0.6792, 0], ["B", "4h", 0.0176, 0.2883, 0.5], ["B", "4h", 0.0532, 0.5673, 0.5], ["B", "4h", 0.1, 0.972, 0.5], ["B", "4h", 0.1306, 0.8141, 0.5], ["B", "4h", 0.2089, 0.2347, 0.5], ["B", "4h", 0.2485, 0.5818, 0.5]], "relaxed_in": "r²SCAN", "starting_structure": "a calculated one from the Materials Project"}, "ground_state": {"method": "r²SCAN", "program": "our DFT code", "energy_above_hull_meV_per_atom": 0, "magnetic_order_without_4f_moments": "none"}, "notes_on_the_results": {"notes": ["The free electrons' plasma energy is 2.34 eV (1.9 along a, 1.3 along b and 3.3 along c). The plasmon is given for light polarised along c, where the crystal conducts best. That polarisation's ε₁ first rises through zero at 0.68 eV, but with an ε₂ of 17 that is too damped to count as a plasmon. The lowest zero that is sharp, or has little loss, is the plasmon at 19.27 eV.", "For light polarised along c, the ε₂ of the transitions between bands is already over 1 at 0.3 eV, the lowest energy that is looked at, so no onset is given. A clear window, in which it stays under 1 just above the plasmon, is looked for only where the plasmon lies under 5 eV.", "At 633 nm, depending on the polarisation, it reflects 43% along a, 43% along b and 36% along c, a contrast of 7 points.", "The absorption of a small sphere of it in water has no strong, clear peak between 0.5 and 5 eV, but rises to 35 μm² per μm³ by 5 eV. The sphere's plasmon needs ε₁ near −3.5 and a small ε₂.", "From 7.40 eV to 8 eV, the highest that is looked at, ε₁ is negative for one polarisation and positive for another, and that is the widest of several such stretches. But to count as hyperbolic it has to be larger in size than ε₂ in both, and no such range is 0.05 eV wide. Within that stretch it comes nearest at 7.76 eV, where ε is 1.9 + 8.8i along a, 1.5 + 8.0i along b and −1.1 + 8.3i along c."]}, "run_times": {"this_property": ["Our DFT code, r²SCAN single point with independent-particle optics (36 atoms, 162 k-points, 300 bands, k·p interpolation between the k-points): 2.0 min on 16 vCPUs (AMD EPYC)."]}}